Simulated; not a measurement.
{"formula": "V3Ge", "space_group": "Pm-3n", "property": "the elastic constants, and the bulk, shear and Young's moduli", "method": {"name": "small strains, starting from the crystal as relaxed in AM05", "program": "VASP 6.6.1", "run_in": "AM05", "as_run": ["VASP strained the relaxed crystal, in AM05."], "in_general": "The cell is strained slightly along each independent direction, its atoms are relaxed, and the elastic constants are read from the stresses, in the ground state's own method and magnetic order. The moduli are Hill's means for a dense polycrystal at 0 K. They say how a perfect crystal gives at first, and nothing of when it yields or breaks. Our DFT code, VASP or ABINIT gives the forces and stresses, and our own scripts fit the constants to them. Outside our DFT code they also relax the atoms, and they correct VASP's stress for its cutoff."}, "notes": ["VASP strained the relaxed crystal, in AM05."], "values": {"bulk_modulus_in_GPa": 203, "shear_modulus_in_GPa": 50, "Young's_modulus_in_GPa": 139}, "structure": {"cell": {"a": 4.699}, "sites": [["V", "6c", 0.25, 0, 0.5], ["Ge", "2a", 0, 0, 0]], "relaxed_in": "AM05", "starting_structure": "a measured one from the Crystallography Open Database"}, "notes_on_the_results": {"notes": ["Elastic constants in GPa (atoms relaxed under strains of about 2%): C₁₁ = 254, C₁₂ = 177, C₄₄ = 60.4.", "A polycrystal, by Hill's mean: bulk modulus 203 GPa, shear modulus 50.2 GPa, Young's modulus 139 GPa, Poisson's ratio 0.39."]}, "run_times": {"this_calculation": ["The learned potential PET-OMat, finite-difference Hessian to precondition DFT's relaxation, 2 runs (8 atoms): 11 s each on 4 vCPUs (AMD EPYC).", "VASP, AM05 relaxation in a fixed cell for the elastic constants, 2 runs (8 atoms, 15×15×15 k-mesh): 20 min (4 steps) and 31 min (5 steps) on 16 vCPUs.", "Together these used 14 vCPU-hours."]}}